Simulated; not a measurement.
{"material": "amorphous SiO₂/largely crystalline HfO₂ with an oxide layer of 75% Mg and 25% Pr", "family": "dipole layers between amorphous silica and largely crystalline hafnia", "design": {"dopant": "Mg", "codopant": "Pr", "share": 25}, "added_cations_1e14_per_cm2": {"Mg": 5.44, "Pr": 1.81}, "method": "Learned potentials made this structure. NEP89 quenched the two films, and PET-MAD relaxed them, and then, with every mass set to 25 u, melted the middle of the stack at 5000 K, held it at 3200 K for 4.5 ps, cooled it to 1400 K in 9 ps and then to 100 K, and relaxed it. r²SCAN in our DFT code at 500 eV (PAW, Γ point, dipole correction) then relaxed it for up to 12 steps, towards 0.12 eV/Å. Atoms tagged 0 stayed where the potentials put them, and those tagged 2 moved as one body. The undoped stacks' and crystalline oxides' values were calculated beforehand in our DFT code, with the same PAW files. A threshold shift is the vacuum step of a blank, which is the same stack with a layer of HfO₂, less this stack's. The learned potential is poor for open 4f shells, so it melted La in place of Pr, and only the DFT relaxation tells the two apart. There Pr is trivalent, with its 4f electrons held in the core, so their levels are left out of the gap.", "check_against_measurements": "This method missed its check: for six elements, differences between mean shifts were 0.32 V off, where 0.25 was allowed and predicting no change gives 0.44. That supports a large change's direction, and not its size. The other quantities are unchecked. No measured shift was compared for Pr.", "limits": "There is no silicon channel, gate metal or fixed charge, and the layer was put at the interface by hand. The potentials have no explicit long-range electrostatics. PET-MAD's energies favour large dipoles more than r²SCAN's do, so it probably exaggerates differences between layers. The slab's free faces can set its gap. The melt's height is fixed by an assumed volume for each oxide, which the added thickness mostly repeats.", "note": "This is one small glass. Its step scatters from glass to glass by 0.6 to 1.2 V, depending on the layer, so only the mean of many is a prediction. A state's shares are as our DFT code divides it among the atoms, and another division would give other shares.", "caution": "Some of these results are doubtful; see the notes after them.", "zero_of_the_shifts": "The blank only adds HfO₂ to HfO₂, which should shift nothing, yet its vacuum step lies 0.26 ± 0.05 V from that of the stack with no layer, for an unknown cause. So the zero of these shifts is unsure by about that much, and those from the blank were mostly more negative than the measured ones.", "threshold_shift_of_all_cells_V": {"mean": -0.412, "standard_error": 0.072, "cells": 128, "mean_from_the_stack_with_no_layer": -0.147}, "r2SCAN": {"vacuum_step_hafnia_less_silica_eV": -2.074, "slab_gap_eV": 3.902, "highest_filled_state_shares": {"Si": 0.03, "O": 0.95, "Hf": 0.0, "Mg": 0.02, "Pr": 0.0}, "lowest_empty_state_shares": {"Si": 0.0, "O": 0.4, "Hf": 0.6, "Mg": 0.0, "Pr": 0.0}, "threshold_shift_V": 0.099, "largest_force_left_eV_per_angstrom": 0.109, "dopants": {"Mg": {"effective_coordination_number": 4.1, "oxygen_bond_angstrom": 1.986, "share_of_its_oxygens_on_Si": 0.74, "share_of_its_oxygens_on_Hf": 0.48}, "Pr": {"effective_coordination_number": 6.07, "oxygen_bond_angstrom": 2.439, "share_of_its_oxygens_on_Si": 0.71, "share_of_its_oxygens_on_Hf": 0.5}}, "Si_O_Si_bridges": 37, "oxygens_on_one_Si": 22, "O_O_bonds": 0}, "structure_from_the_learned_potentials": {"cell_angstrom": [10.5, 10.5, 29.0], "elements": "Si Si O O O Si O Si Si O O Si O O Si O O O O O O Si O O Si Si Si Si O O O Si O O O O Si O Si O O O O O Si O O O Si O O Si O Si O O Si O O O Si O Si O O O O O Si O Si O O O O Hf O Hf O Hf O O Hf O Hf Hf O O Hf O O O Hf O Hf O Hf O O O Hf O Hf O Hf Hf O Hf O O O O O O O O O O O O Hf O O O O Hf Hf O O Hf O O O Hf Hf Hf O Hf O O Hf O O O O Mg Pr Pr O O O Mg O O Mg Mg Mg O Mg O O", "tags": "01101100010001111011011010111101100111011111110010010011101000001100010021211111222212222112121221111122111221211121212122121212122221222111221111111111111111111", "positions_angstrom": [[5.265, 9.789, 6.551], [7.378, 5.881, 9.579], [2.648, 9.484, 12.269], [4.364, 3.748, 6.956], [8.435, 5.29, 10.698], [1.457, 5.675, 12.687], [2.082, 4.79, 7.607], [4.171, 7.804, 8.565], [0.012, 1.104, 7.278], [5.052, 10.007, 11.486], [4.382, 6.175, 8.284], [0.307, 8.926, 6.287], [2.952, 1.602, 7.761], [8.551, 1.813, 13.294], [9.068, 9.438, 11.31], [7.491, 3.964, 14.396], [4.787, 5.34, 13.402], [5.263, 8.869, 7.929], [9.882, 3.055, 11.298], [7.529, 9.678, 11.567], [6.665, 4.502, 9.077], [3.593, 9.699, 10.937], [1.796, 2.916, 9.511], [0.81, 10.486, 6.39], [9.822, 1.804, 12.277], [8.231, 9.89, 6.524], [2.424, 8.408, 13.595], [7.5, 6.376, 16.52], [1.274, 5.334, 14.249], [9.855, 0.405, 11.321], [0.596, 0.721, 8.776], [7.539, 10.41, 16.053], [2.232, 3.39, 15.956], [3.448, 6.298, 5.915], [4.139, 8.991, 5.625], [2.655, 4.826, 12.0], [3.577, 2.624, 15.177], [7.03, 2.386, 10.851], [2.056, 1.378, 9.094], [3.133, 1.095, 15.289], [9.405, 8.46, 10.079], [1.329, 9.319, 14.386], [6.39, 6.978, 10.151], [6.946, 9.422, 14.915], [9.866, 4.552, 10.656], [3.716, 3.006, 13.573], [1.498, 8.148, 5.496], [10.365, 4.466, 9.083], [8.222, 2.627, 14.722], [6.758, 9.815, 5.865], [2.825, 8.132, 7.706], [6.029, 3.31, 10.042], [8.307, 6.558, 8.376], [2.994, 7.885, 6.098], [3.783, 8.303, 10.083], [2.82, 0.406, 10.152], [4.067, 4.218, 12.5], [8.932, 0.849, 6.915], [9.692, 8.85, 12.717], [9.318, 9.075, 5.597], [3.603, 5.219, 7.176], [0.397, 2.699, 7.168], [4.455, 2.186, 7.563], [5.073, 0.924, 6.726], [4.907, 3.824, 11.164], [0.229, 5.458, 11.67], [5.297, 2.321, 8.962], [10.45, 8.149, 7.705], [1.056, 3.74, 8.276], [6.128, 6.186, 15.744], [9.045, 8.014, 8.534], [8.076, 9.159, 7.956], [2.11, 5.688, 23.445], [3.803, 9.818, 17.964], [9.105, 5.688, 23.441], [9.367, 8.637, 18.014], [3.777, 4.681, 17.889], [3.926, 6.057, 19.357], [0.469, 7.439, 17.784], [7.224, 0.863, 19.367], [9.098, 2.878, 23.501], [2.104, 0.437, 23.451], [0.356, 1.729, 23.079], [0.36, 0.476, 21.495], [9.16, 3.325, 18.097], [9.112, 9.567, 21.981], [9.11, 0.439, 23.452], [0.355, 3.202, 21.692], [3.857, 6.977, 23.077], [9.536, 2.957, 15.708], [7.789, 5.132, 17.569], [5.607, 8.127, 23.504], [7.349, 6.101, 19.433], [5.603, 0.437, 23.437], [2.22, 8.569, 18.271], [7.365, 0.47, 21.495], [2.108, 4.315, 21.973], [9.134, 4.553, 19.767], [2.066, 1.857, 19.691], [1.743, 7.267, 12.667], [5.389, 3.273, 17.965], [5.675, 9.925, 19.868], [9.102, 4.313, 21.975], [7.343, 5.724, 21.495], [0.382, 5.985, 19.337], [3.853, 0.682, 19.411], [0.402, 2.13, 17.807], [5.6, 4.317, 21.977], [2.11, 2.88, 23.502], [9.137, 7.117, 19.512], [2.107, 8.13, 23.503], [0.638, 9.957, 17.801], [2.082, 9.817, 19.897], [5.537, 1.925, 19.581], [7.362, 8.448, 21.692], [9.104, 1.834, 19.529], [5.602, 5.685, 23.455], [9.112, 9.813, 19.63], [3.845, 0.468, 21.49], [0.378, 4.678, 17.686], [5.608, 9.559, 21.974], [5.6, 2.878, 23.502], [5.642, 7.154, 19.486], [3.858, 8.444, 21.684], [6.915, 10.283, 17.572], [3.852, 1.728, 23.071], [2.112, 3.315, 18.201], [3.854, 3.192, 21.676], [5.721, 4.619, 19.638], [7.356, 6.977, 23.079], [0.36, 8.448, 21.682], [0.362, 5.725, 21.49], [7.35, 3.198, 21.682], [0.386, 0.747, 19.401], [0.36, 6.981, 23.073], [2.109, 9.566, 21.975], [3.861, 5.721, 21.493], [8.334, 8.234, 14.13], [3.742, 2.108, 17.924], [3.706, 7.275, 17.655], [7.353, 1.731, 23.073], [9.112, 8.127, 23.504], [2.025, 4.582, 19.809], [7.309, 2.53, 17.936], [8.702, 6.786, 15.501], [0.472, 4.346, 15.626], [0.952, 0.824, 15.625], [3.784, 5.889, 15.567], [3.597, 7.884, 14.502], [7.442, 1.422, 15.522], [7.443, 7.615, 17.639], [6.623, 5.523, 13.84], [2.138, 7.109, 19.693], [9.061, 9.766, 16.21], [5.53, 8.737, 18.217], [0.82, 10.142, 12.633], [6.181, 8.226, 11.545], [4.88, 3.282, 15.927], [6.491, 0.788, 11.616], [7.132, 7.253, 13.058], [0.583, 1.48, 13.246]]}, "structure_after_r2SCAN": {"cell_angstrom": [10.5, 10.5, 29.0], "elements": "Si Si O O O Si O Si Si O O Si O O Si O O O O O O Si O O Si Si Si Si O O O Si O O O O Si O Si O O O O O Si O O O Si O O Si O Si O O Si O O O Si O Si O O O O O Si O Si O O O O Hf O Hf O Hf O O Hf O Hf Hf O O Hf O O O Hf O Hf O Hf O O O Hf O Hf O Hf Hf O Hf O O O O O O O O O O O O Hf O O O O Hf Hf O O Hf O O O Hf Hf Hf O Hf O O Hf O O O O Mg Pr Pr O O O Mg O O Mg Mg Mg O Mg O O", "tags": "01101100010001111011011010111101100111011111110010010011101000001100010021211111222212222112121221111122111221211121212122121212122221222111221111111111111111111", "positions_angstrom": [[5.265, 9.789, 6.551], [7.388, 5.874, 9.569], [2.869, 9.541, 12.274], [4.364, 3.748, 6.956], [8.448, 5.296, 10.705], [1.613, 5.75, 12.526], [2.082, 4.79, 7.607], [4.171, 7.804, 8.565], [0.012, 1.104, 7.278], [5.194, 10.049, 11.31], [4.382, 6.175, 8.284], [0.307, 8.926, 6.287], [2.952, 1.602, 7.761], [8.693, 1.712, 13.135], [9.187, 9.468, 11.237], [7.745, 3.972, 14.148], [4.916, 5.353, 13.197], [5.263, 8.869, 7.929], [9.988, 3.119, 11.294], [7.664, 9.701, 11.584], [6.665, 4.502, 9.077], [3.701, 9.737, 10.879], [1.796, 2.914, 9.51], [0.81, 10.486, 6.39], [9.971, 1.784, 12.137], [8.231, 9.89, 6.524], [2.582, 8.426, 13.528], [7.728, 6.319, 16.23], [1.577, 5.374, 14.097], [9.982, 0.418, 11.166], [0.596, 0.721, 8.776], [7.694, 10.407, 15.772], [2.432, 3.322, 15.716], [3.448, 6.298, 5.915], [4.139, 8.991, 5.625], [2.759, 4.896, 11.766], [3.76, 2.562, 14.927], [7.168, 2.377, 10.745], [2.056, 1.378, 9.094], [3.353, 1.029, 15.019], [9.446, 8.427, 10.056], [1.443, 9.299, 14.288], [6.389, 6.974, 10.118], [7.043, 9.43, 14.671], [9.903, 4.604, 10.648], [3.771, 3.033, 13.355], [1.498, 8.148, 5.496], [10.365, 4.466, 9.083], [8.405, 2.606, 14.508], [6.758, 9.815, 5.865], [2.825, 8.132, 7.706], [6.11, 3.273, 9.984], [8.307, 6.558, 8.376], [2.994, 7.885, 6.098], [3.794, 8.312, 10.072], [2.824, 0.411, 10.154], [4.135, 4.253, 12.322], [8.932, 0.849, 6.915], [9.879, 8.88, 12.6], [9.318, 9.075, 5.597], [3.603, 5.219, 7.176], [0.397, 2.699, 7.168], [4.455, 2.186, 7.563], [5.073, 0.924, 6.726], [5.0, 3.78, 11.068], [0.284, 5.536, 11.636], [5.297, 2.321, 8.962], [10.45, 8.149, 7.705], [1.056, 3.74, 8.276], [6.349, 6.113, 15.479], [9.045, 8.014, 8.534], [8.076, 9.159, 7.956], [2.381, 5.647, 23.115], [4.061, 9.768, 17.638], [9.377, 5.647, 23.111], [9.62, 8.579, 17.662], [4.033, 4.628, 17.592], [4.192, 6.02, 19.043], [0.727, 7.384, 17.448], [7.482, 0.83, 19.061], [9.37, 2.838, 23.171], [2.376, 0.397, 23.121], [0.628, 1.689, 22.749], [0.632, 0.435, 21.165], [9.413, 3.276, 17.823], [9.383, 9.526, 21.651], [9.382, 0.398, 23.123], [0.627, 3.162, 21.363], [4.129, 6.937, 22.747], [9.752, 2.9, 15.459], [8.052, 5.082, 17.273], [5.878, 8.087, 23.174], [7.603, 6.076, 19.119], [5.874, 0.397, 23.107], [2.479, 8.52, 17.924], [7.636, 0.43, 21.165], [2.38, 4.275, 21.644], [9.402, 4.524, 19.467], [2.325, 1.799, 19.387], [1.913, 7.336, 12.516], [5.648, 3.224, 17.647], [5.93, 9.88, 19.554], [9.374, 4.272, 21.645], [7.615, 5.683, 21.165], [0.642, 5.954, 19.012], [4.116, 0.626, 19.079], [0.653, 2.078, 17.522], [5.872, 4.277, 21.648], [2.381, 2.839, 23.172], [9.401, 7.087, 19.172], [2.379, 8.089, 23.173], [0.873, 9.905, 17.456], [2.335, 9.76, 19.555], [5.784, 1.882, 19.262], [7.633, 8.408, 21.362], [9.371, 1.792, 19.249], [5.874, 5.645, 23.126], [9.38, 9.763, 19.283], [4.117, 0.428, 21.16], [0.629, 4.633, 17.396], [5.879, 9.518, 21.644], [5.871, 2.837, 23.172], [5.897, 7.123, 19.211], [4.13, 8.404, 21.354], [7.136, 10.25, 17.301], [4.124, 1.688, 22.741], [2.37, 3.255, 17.921], [4.126, 3.151, 21.346], [5.986, 4.582, 19.316], [7.628, 6.936, 22.749], [0.632, 8.408, 21.352], [0.633, 5.684, 21.16], [7.621, 3.157, 21.352], [0.638, 0.684, 19.077], [0.632, 6.941, 22.743], [2.38, 9.525, 21.646], [4.133, 5.68, 21.163], [8.489, 8.251, 13.948], [3.999, 2.06, 17.62], [3.985, 7.222, 17.359], [7.624, 1.691, 22.743], [9.384, 8.087, 23.175], [2.29, 4.549, 19.5], [7.573, 2.493, 17.666], [8.949, 6.783, 15.262], [0.687, 4.316, 15.366], [1.134, 0.847, 15.394], [3.989, 5.811, 15.338], [3.738, 7.884, 14.433], [7.582, 1.441, 15.316], [7.659, 7.566, 17.346], [6.793, 5.472, 13.535], [2.4, 7.078, 19.361], [9.224, 9.753, 15.871], [5.779, 8.68, 17.886], [0.994, 10.118, 12.482], [6.291, 8.264, 11.476], [5.087, 3.233, 15.623], [6.625, 0.805, 11.559], [7.304, 7.247, 12.891], [0.745, 1.459, 13.083]]}, "notes_on_the_results": {"known_limit": "Where our DFT code holds a lanthanide's 4f shell in the core, it uses pslibrary's PAW files with an added f projector. That projector was set by agreement with VASP, so a repeat in VASP isn't wholly independent. "}, "run_times": ["melt and quench of 2 cells with the learned potential PET-MAD, 64 runs (161 atoms): 2,188 to 4,863 s each on 4 vCPUs (AMD EPYC, Intel Xeon).", "r²SCAN relaxation in our DFT code, 128 runs (161 atoms): 121 to 919 s each on 16 vCPUs (AMD EPYC, Intel Xeon).", "HSE06 single point in our DFT code, 4 runs (161 atoms): 596 to 662 s each on 16 vCPUs (AMD EPYC)."]}